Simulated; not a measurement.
{"material": "Al₀.₈₇₅Ga₀.₁₂₅N/Al₀.₀₆₂₅Ga₀.₉₃₇₅N on GaN(0001)", "family": "junctions of wurtzite nitrides and oxides", "design": {"substrate": "GaN", "face": "0001", "first": "Al0.875Ga0.125N", "second": "Al0.0625Ga0.9375N"}, "junction": "Al₀.₈₇₅Ga₀.₁₂₅N/Al₀.₀₆₂₅Ga₀.₉₃₇₅N on GaN(0001)", "substrate": "GaN", "face": "0001", "method": "VASP. Each layer is strained to the substrate's lattice and relaxed in r²SCAN+rVV10. Its band edges are HSE06's, plus the shift that spin–orbit coupling gives the valence edge in r²SCAN. A superlattice of the two, relaxed in r²SCAN, lines them up. An alloy's conduction edge is the centre of its lowest unfolded valley.", "check_against_measurements": {"summary": "Against ten measured wurtzite junctions, all with GaN or ZnO as one side, changes in the barrier for holes were worse than predicting none. That comes from ScAlN on GaN, which missed a second-hand value (Jin et al., 2020, as quoted by Lonergan et al., 2026) by 0.79 eV. Our DFT code gives the same barrier within 0.01, and the cause is unchecked. Scandium was left out of these rules after that was seen. The other nine missed by 0.07 on average, where their measured barriers average only 0.11 and none is over 0.25, so they miss the bar too. Of four barriers for electrons, two came out at about half the measured value, and one at over twice it. Larger barriers are unchecked, and the gaps weren't scored.", "properties": {"barrier for electrons": {"bar": "missed, with only four measured junctions against the six needed, which were 0.18 eV off on barriers that average 0.33", "least_change_taken_as_resolved": "0.35 eV"}, "barrier for holes": {"bar": "missed, with an error in a change of 0.25 eV, or 0.09 without one junction with scandium, where predicting no change has 0.17 and the bar is half of that", "least_change_taken_as_resolved": "0.35 eV"}}, "failed": {"barrier for holes, counting one junction with scandium, which was then left out of the family": "an error in a change of 0.25 eV, against a bar of 0.09 and 0.17 for predicting no change"}}, "limits": "The atoms are at rest and the interfaces abrupt. Each layer is taken as coherent and uniform, whether or not it could be grown so. This method's gaps are mostly too small, by up to about 0.3 eV in cubic III–V compounds, 0.5 in cubic II–VI ones and 0.9 in ZnO, so it can close a narrow gap that is really open. On this polar face the layers' polarisation gives them fields. The barriers are the steps at the interfaces, without those. An alloy's small cell can split its top valence bands without any strain, which lifts its valence edge. The small cell also mixes the valleys, so the conduction edge can lie 0.3 eV above the cell's lowest level, and is then uncertain by about 0.1. The line-up is the mean over two cuts of the alloy's cell, of which the first is shown.", "definition": "A barrier is the step in energy that a carrier meets in passing from the first layer into the second, as the mean of the superlattice's two interfaces. For electrons it is the second layer's conduction edge less the first's, and for holes the first layer's valence edge less the second's.", "barriers_eV": {"HSE06": {"electrons": -1.039, "holes": -0.411}, "HSE06 with spin–orbit coupling": {"electrons": -1.039, "holes": -0.413}}, "alignment_as_calculated": "of type I, with both carriers in the second layer", "fields_along_0001_in_the_superlattices_layers_MV_per_cm": [4.8, -4.6], "first_layer": {"material": "Al0.875Ga0.125N", "cell": "one special quasirandom structure of 32 atoms", "unstrained_a_by_Vegards_law_A": 3.112, "mean_strain_in_plane_percent": 2.25, "strain_along_growth_axis_percent": -1.19, "mean_tensile_stress_in_plane_GPa": 10.2, "mean_bond_lengths_A": {"Al–N": 1.911, "Ga–N": 1.963}, "band_gap_eV": {"HSE06": 4.8, "HSE06 with spin–orbit coupling": 4.799}, "HSE06_valleys_above_conduction_edge_eV": {"Γ": [0.0], "U": [1.2, 1.2, 1.2], "K": [1.54], "M": [1.73, 1.72, 1.73]}, "r2SCAN_splitting_of_top_two_valence_bands_by_strain_and_the_cells_low_symmetry_eV": 0.385, "structure_before_relaxing": {"cell_A": [[6.364, 0.0, 0.0], [-3.182, 5.511, 0.0], [0.0, 0.0, 9.86]], "symbols": ["Al", "N", "Al", "N", "Al", "N", "Al", "N", "Al", "N", "Al", "N", "Al", "N", "Al", "N", "Al", "N", "Al", "N", "Al", "N", "Ga", "N", "Al", "N", "Al", "N", "Ga", "N", "Al", "N"], "positions_A": [[0.0, 1.837, 1.232], [0.0, 1.837, 3.081], [1.591, 0.919, 3.697], [1.591, 0.919, 0.616], [0.0, 1.837, 6.162], [0.0, 1.837, 8.011], [1.591, 0.919, 8.627], [1.591, 0.919, 5.546], [-1.591, 4.593, 1.232], [-1.591, 4.593, 3.081], [0.0, 3.674, 3.697], [0.0, 3.674, 0.616], [-1.591, 4.593, 6.162], [-1.591, 4.593, 8.011], [0.0, 3.674, 8.627], [0.0, 3.674, 5.546], [3.182, 1.837, 1.232], [3.182, 1.837, 3.081], [4.773, 0.919, 3.697], [4.773, 0.919, 0.616], [3.182, 1.837, 6.162], [3.182, 1.837, 8.011], [4.773, 0.919, 8.627], [4.773, 0.919, 5.546], [1.591, 4.593, 1.232], [1.591, 4.593, 3.081], [3.182, 3.674, 3.697], [3.182, 3.674, 0.616], [1.591, 4.593, 6.162], [1.591, 4.593, 8.011], [3.182, 3.674, 8.627], [3.182, 3.674, 5.546]]}, "structure_after_relaxing": {"cell_A": [[6.364, 0.0, 0.0], [-3.182, 5.511, 0.0], [0.0, 0.0, 9.873]], "symbols": ["Al", "N", "Al", "N", "Al", "N", "Al", "N", "Al", "N", "Al", "N", "Al", "N", "Al", "N", "Al", "N", "Al", "N", "Al", "N", "Ga", "N", "Al", "N", "Al", "N", "Ga", "N", "Al", "N"], "positions_A": [[0.007, 1.839, 1.217], [0.006, 1.837, 3.116], [1.591, 0.917, 3.673], [1.591, 0.919, 0.645], [0.003, 1.838, 6.129], [0.036, 1.859, 8.033], [1.591, 0.919, 8.61], [1.591, 0.915, 5.579], [-1.591, 4.594, 1.206], [-1.591, 4.596, 3.106], [-0.004, 3.674, 3.661], [-0.003, 3.672, 0.653], [-1.591, 4.593, 6.14], [-1.591, 4.593, 8.054], [-0.006, 3.672, 8.621], [-0.039, 3.656, 5.559], [3.175, 1.839, 1.217], [3.176, 1.837, 3.116], [4.773, 0.921, 3.658], [4.773, 0.921, 0.711], [3.179, 1.838, 6.129], [3.146, 1.859, 8.033], [4.773, 0.926, 8.623], [4.773, 0.959, 5.562], [1.591, 4.586, 1.213], [1.591, 4.589, 3.117], [3.186, 3.674, 3.661], [3.185, 3.672, 0.653], [1.591, 4.59, 6.132], [1.591, 4.553, 8.09], [3.188, 3.672, 8.621], [3.221, 3.656, 5.559]]}}, "second_layer": {"material": "Al0.0625Ga0.9375N", "cell": "one special quasirandom structure of 32 atoms", "unstrained_a_by_Vegards_law_A": 3.177, "mean_strain_in_plane_percent": 0.16, "strain_along_growth_axis_percent": -0.05, "mean_tensile_stress_in_plane_GPa": 0.8, "mean_bond_lengths_A": {"Al–N": 1.897, "Ga–N": 1.948}, "band_gap_eV": {"HSE06": 3.349, "HSE06 with spin–orbit coupling": 3.346}, "HSE06_valleys_above_conduction_edge_eV": {"Γ": [0.0], "U": [2.1, 2.1, 2.1], "K": [2.98], "M": [3.01, 3.01, 3.01]}, "r2SCAN_splitting_of_top_two_valence_bands_by_strain_and_the_cells_low_symmetry_eV": 0.004, "structure_before_relaxing": {"cell_A": [[6.364, 0.0, 0.0], [-3.182, 5.511, 0.0], [0.0, 0.0, 10.326]], "symbols": ["Al", "N", "Ga", "N", "Ga", "N", "Ga", "N", "Ga", "N", "Ga", "N", "Ga", "N", "Ga", "N", "Ga", "N", "Ga", "N", "Ga", "N", "Ga", "N", "Ga", "N", "Ga", "N", "Ga", "N", "Ga", "N"], "positions_A": [[0.0, 1.837, 1.291], [0.0, 1.837, 3.227], [1.591, 0.919, 3.872], [1.591, 0.919, 0.645], [0.0, 1.837, 6.454], [0.0, 1.837, 8.39], [1.591, 0.919, 9.035], [1.591, 0.919, 5.809], [-1.591, 4.593, 1.291], [-1.591, 4.593, 3.227], [0.0, 3.674, 3.872], [0.0, 3.674, 0.645], [-1.591, 4.593, 6.454], [-1.591, 4.593, 8.39], [0.0, 3.674, 9.035], [0.0, 3.674, 5.809], [3.182, 1.837, 1.291], [3.182, 1.837, 3.227], [4.773, 0.919, 3.872], [4.773, 0.919, 0.645], [3.182, 1.837, 6.454], [3.182, 1.837, 8.39], [4.773, 0.919, 9.035], [4.773, 0.919, 5.809], [1.591, 4.593, 1.291], [1.591, 4.593, 3.227], [3.182, 3.674, 3.872], [3.182, 3.674, 0.645], [1.591, 4.593, 6.454], [1.591, 4.593, 8.39], [3.182, 3.674, 9.035], [3.182, 3.674, 5.809]]}, "structure_after_relaxing": {"cell_A": [[6.364, 0.0, 0.0], [-3.182, 5.511, 0.0], [0.0, 0.0, 10.33]], "symbols": ["Al", "N", "Ga", "N", "Ga", "N", "Ga", "N", "Ga", "N", "Ga", "N", "Ga", "N", "Ga", "N", "Ga", "N", "Ga", "N", "Ga", "N", "Ga", "N", "Ga", "N", "Ga", "N", "Ga", "N", "Ga", "N"], "positions_A": [[-0.0, 1.837, 1.282], [-0.0, 1.837, 3.179], [1.585, 0.922, 3.859], [1.556, 0.939, 0.671], [0.0, 1.837, 6.452], [-0.0, 1.837, 8.399], [1.588, 0.92, 9.043], [1.589, 0.92, 5.811], [-1.59, 4.594, 1.284], [-1.591, 4.593, 3.234], [-0.0, 3.667, 3.859], [0.0, 3.634, 0.671], [-1.589, 4.594, 6.45], [-1.588, 4.594, 8.404], [-0.0, 3.671, 9.043], [-0.0, 3.672, 5.811], [3.182, 1.836, 1.284], [3.182, 1.837, 3.234], [4.779, 0.922, 3.859], [4.808, 0.939, 0.671], [3.182, 1.835, 6.45], [3.182, 1.834, 8.404], [4.776, 0.92, 9.043], [4.775, 0.92, 5.811], [1.59, 4.594, 1.284], [1.591, 4.593, 3.234], [3.182, 3.674, 3.868], [3.182, 3.674, 0.65], [1.589, 4.594, 6.45], [1.588, 4.594, 8.404], [3.182, 3.674, 9.033], [3.182, 3.674, 5.82]]}}, "superlattice_before_relaxing": {"cell_A": [[6.364, 0.0, 0.0], [-3.182, 5.511, 0.0], [0.0, 0.0, 30.305]], "symbols": ["Al", "N", "Al", "N", "Al", "N", "Al", "N", "Al", "N", "Al", "N", "Al", "N", "Al", "N", "Al", "N", "Al", "N", "Al", "N", "Ga", "N", "Al", "N", "Al", "N", "Ga", "N", "Al", "N", "Al", "N", "Al", "N", "Al", "N", "Al", "N", "Al", "N", "Al", "N", "Al", "N", "Al", "N", "Al", "N", "Ga", "N", "Ga", "N", "Ga", "N", "Ga", "N", "Ga", "N", "Ga", "N", "Ga", "N", "Ga", "N", "Ga", "N", "Ga", "N", "Ga", "N", "Ga", "N", "Ga", "N", "Ga", "N", "Ga", "N", "Al", "N", "Ga", "N", "Ga", "N", "Ga", "N", "Ga", "N", "Ga", "N", "Ga", "N", "Ga", "N"], "positions_A": [[0.007, 1.839, 1.217], [0.006, 1.837, 3.116], [1.591, 0.917, 3.673], [1.591, 0.919, 0.645], [0.003, 1.838, 6.129], [0.036, 1.859, 8.033], [1.591, 0.919, 8.61], [1.591, 0.915, 5.579], [-1.591, 4.594, 1.206], [-1.591, 4.596, 3.106], [-0.004, 3.674, 3.661], [-0.003, 3.672, 0.653], [-1.591, 4.593, 6.14], [-1.591, 4.593, 8.054], [-0.006, 3.672, 8.621], [-0.039, 3.656, 5.559], [3.175, 1.839, 1.217], [3.176, 1.837, 3.116], [4.773, 0.921, 3.658], [4.773, 0.921, 0.711], [3.179, 1.838, 6.129], [3.146, 1.859, 8.033], [4.773, 0.926, 8.623], [4.773, 0.959, 5.562], [1.591, 4.586, 1.213], [1.591, 4.589, 3.117], [3.186, 3.674, 3.661], [3.185, 3.672, 0.653], [1.591, 4.59, 6.132], [1.591, 4.553, 8.09], [3.188, 3.672, 8.621], [3.221, 3.656, 5.559], [0.007, 1.839, 11.09], [0.006, 1.837, 12.989], [1.591, 0.917, 13.546], [1.591, 0.919, 10.518], [-1.591, 4.594, 11.079], [-1.591, 4.596, 12.979], [-0.004, 3.674, 13.534], [-0.003, 3.672, 10.527], [3.175, 1.839, 11.09], [3.176, 1.837, 12.989], [4.773, 0.921, 13.531], [4.773, 0.921, 10.584], [1.591, 4.586, 11.086], [1.591, 4.589, 12.99], [3.186, 3.674, 13.534], [3.185, 3.672, 10.527], [-0.0, 1.837, 16.092], [-0.0, 1.837, 17.988], [1.585, 0.922, 18.669], [1.556, 0.939, 15.48], [0.0, 1.837, 21.261], [-0.0, 1.837, 23.208], [1.588, 0.92, 23.853], [1.589, 0.92, 20.621], [-1.59, 4.594, 16.094], [-1.591, 4.593, 18.044], [-0.0, 3.667, 18.669], [-0.0, 3.634, 15.48], [-1.589, 4.594, 21.26], [-1.588, 4.594, 23.214], [-0.0, 3.671, 23.853], [-0.0, 3.672, 20.621], [3.182, 1.836, 16.094], [3.182, 1.837, 18.044], [4.779, 0.922, 18.669], [4.808, 0.939, 15.48], [3.182, 1.835, 21.26], [3.182, 1.834, 23.214], [4.776, 0.92, 23.853], [4.775, 0.92, 20.621], [1.59, 4.594, 16.094], [1.591, 4.593, 18.044], [3.182, 3.674, 18.678], [3.182, 3.674, 15.46], [1.589, 4.594, 21.26], [1.588, 4.594, 23.214], [3.182, 3.674, 23.843], [3.182, 3.674, 20.63], [-0.0, 1.837, 26.422], [-0.0, 1.837, 28.319], [1.585, 0.922, 28.999], [1.556, 0.939, 25.811], [-1.59, 4.594, 26.425], [-1.591, 4.593, 28.374], [-0.0, 3.667, 28.999], [-0.0, 3.634, 25.811], [3.182, 1.836, 26.425], [3.182, 1.837, 28.374], [4.779, 0.922, 28.999], [4.808, 0.939, 25.811], [1.59, 4.594, 26.425], [1.591, 4.593, 28.374], [3.182, 3.674, 29.008], [3.182, 3.674, 25.79]]}, "superlattice_after_relaxing": {"cell_A": [[6.364, 0.0, 0.0], [-3.182, 5.511, 0.0], [0.0, 0.0, 30.305]], "symbols": ["Al", "N", "Al", "N", "Al", "N", "Al", "N", "Al", "N", "Al", "N", "Al", "N", "Al", "N", "Al", "N", "Al", "N", "Al", "N", "Ga", "N", "Al", "N", "Al", "N", "Ga", "N", "Al", "N", "Al", "N", "Al", "N", "Al", "N", "Al", "N", "Al", "N", "Al", "N", "Al", "N", "Al", "N", "Al", "N", "Ga", "N", "Ga", "N", "Ga", "N", "Ga", "N", "Ga", "N", "Ga", "N", "Ga", "N", "Ga", "N", "Ga", "N", "Ga", "N", "Ga", "N", "Ga", "N", "Ga", "N", "Ga", "N", "Ga", "N", "Al", "N", "Ga", "N", "Ga", "N", "Ga", "N", "Ga", "N", "Ga", "N", "Ga", "N", "Ga", "N"], "positions_A": [[0.001, 1.836, 1.218], [0.002, 1.835, 3.11], [1.592, 0.916, 3.676], [1.588, 0.92, 0.657], [0.003, 1.838, 6.141], [0.036, 1.858, 8.036], [1.591, 0.918, 8.624], [1.591, 0.915, 5.575], [-1.59, 4.594, 1.211], [-1.59, 4.595, 3.102], [-0.004, 3.673, 3.669], [0.001, 3.671, 0.661], [-1.591, 4.593, 6.149], [-1.592, 4.592, 8.055], [-0.007, 3.671, 8.636], [-0.038, 3.654, 5.558], [3.181, 1.835, 1.212], [3.18, 1.834, 3.105], [4.773, 0.921, 3.672], [4.776, 0.92, 0.662], [3.179, 1.838, 6.141], [3.146, 1.859, 8.036], [4.773, 0.926, 8.639], [4.773, 0.959, 5.564], [1.591, 4.594, 1.216], [1.59, 4.593, 3.113], [3.186, 3.673, 3.667], [3.182, 3.674, 0.667], [1.591, 4.588, 6.146], [1.591, 4.552, 8.095], [3.189, 3.671, 8.638], [3.22, 3.654, 5.556], [0.006, 1.84, 11.108], [0.004, 1.838, 12.996], [1.588, 0.919, 13.568], [1.591, 0.918, 10.525], [-1.59, 4.594, 11.102], [-1.589, 4.595, 12.997], [-0.0, 3.671, 13.565], [-0.003, 3.672, 10.532], [3.175, 1.838, 11.112], [3.178, 1.836, 13.004], [4.776, 0.919, 13.558], [4.772, 0.921, 10.59], [1.589, 4.586, 11.106], [1.589, 4.59, 13.0], [3.182, 3.675, 13.555], [3.185, 3.672, 10.536], [-0.001, 1.837, 16.069], [-0.0, 1.837, 17.977], [1.584, 0.923, 18.649], [1.556, 0.938, 15.462], [0.0, 1.837, 21.249], [0.0, 1.837, 23.209], [1.589, 0.92, 23.845], [1.589, 0.92, 20.615], [-1.59, 4.593, 16.078], [-1.591, 4.593, 18.038], [0.0, 3.666, 18.65], [-0.001, 3.634, 15.46], [-1.589, 4.595, 21.247], [-1.588, 4.595, 23.214], [0.0, 3.672, 23.845], [0.0, 3.672, 20.616], [3.183, 1.836, 16.075], [3.182, 1.838, 18.036], [4.78, 0.923, 18.65], [4.808, 0.939, 15.456], [3.182, 1.835, 21.247], [3.182, 1.834, 23.214], [4.776, 0.92, 23.845], [4.775, 0.92, 20.616], [1.59, 4.594, 16.075], [1.591, 4.593, 18.036], [3.182, 3.674, 18.663], [3.183, 3.675, 15.441], [1.589, 4.594, 21.247], [1.588, 4.595, 23.214], [3.182, 3.675, 23.833], [3.182, 3.675, 20.627], [-0.0, 1.837, 26.415], [-0.0, 1.837, 28.321], [1.584, 0.923, 28.995], [1.556, 0.939, 25.815], [-1.59, 4.594, 26.418], [-1.591, 4.593, 28.379], [0.0, 3.667, 28.997], [0.0, 3.634, 25.815], [3.182, 1.836, 26.418], [3.183, 1.837, 28.379], [4.78, 0.922, 28.995], [4.808, 0.939, 25.815], [1.59, 4.594, 26.418], [1.591, 4.593, 28.38], [3.182, 3.674, 29.006], [3.182, 3.675, 25.793]]}, "run_times": ["r²SCAN+rVV10 relaxation of a strained layer in VASP, 2 runs (32 atoms): 709 to 1,335 s each on 16 vCPUs (Intel Xeon).", "r²SCAN and HSE06 levels of a strained layer in VASP, 2 runs (32 atoms): 1,027 to 3,605 s each on 16 vCPUs (AMD EPYC).", "r²SCAN levels of a strained layer, without and with spin–orbit coupling, in VASP, 2 runs (32 atoms): 379 to 864 s each on 16 vCPUs (Intel Xeon).", "r²SCAN relaxation of the superlattice in VASP, 3 runs (96 atoms): 1,332 to 5,817 s each on 60 vCPUs (AMD EPYC)."]}